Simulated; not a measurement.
{"formula": "PdC8O2N2H10I2", "space_group": "P-1", "property": "orbital make-up of the electronic states", "method": {"name": "r²SCAN+rVV10, with Löwdin's projections of the states", "program": "our DFT code", "known_error": "In our tests on 61 crystals, our DFT code and VASP agreed within 0.05 eV on a centre and 1 point on a share nine times in ten, but another choice of orbitals often changes a share by 10 to 60% of itself, and typically moves a centre by 0.1 eV, or by 0.3 for an early metal's d and 0.7 for a metal's p."}, "notes": ["Our DFT code projects the states on free atoms' orbitals, made orthogonal by Löwdin's method, and our own script averages over energy, so counts and shares are approximate.", "A shell's centre is the mean energy of the middle 80% of its filled states, over all its element's atoms, and its marks are the means around their 10% and 90% points. Its count includes its share of the bonds, so a formally empty shell has one too.", "Energies are from the valence-band top, and states are counted down to −12 eV. A shell may have gaps between its marks, so its centre is a mean and needn't be a level. Weight in a distant band can pull a mark far out, and the centre too.", "The shares of the highest filled and the lowest empty state are means over any states that are degenerate with them. Those within 0.3 eV can differ, since a flatter band nearby can outweigh that state.", "The rest of the states lies in shells that aren't named, such as most elements' outer s, or in no orbital, as between the atoms. Most metals' empty p shells aren't projected on, so their neighbours' counts and shares take in part of that weight.", "These states are calculated without spin–orbit coupling, which would split I 5p.", "The remaining notes are on the crystal's structure and ground state.", "In a crystal of molecules, the gap in r²SCAN+rVV10 was typically 35 to 45% narrower than by G₀W₀ in our tests.", "With spin–orbit coupling a gap in r²SCAN+rVV10 is usually too narrow, so it needn't be nearer the real one than the gap without."], "caution": "Some of these results are doubtful; see the notes after them.", "structure": {"cell": {"a": 5.995, "b": 7.329, "c": 7.968, "alpha": 70.52, "beta": 75.99, "gamma": 78.93}, "sites": [["N", "2i", 0.4091, 0.805, 0.7839], ["H", "2i", 0.2386, 0.7906, 0.4319], ["H", "2i", 0.3372, 0.094, 0.1398], ["H", "2i", 0.3142, 0.3505, 0.0918], ["H", "2i", 0.3572, 0.3131, 0.4196], ["H", "2i", 0.4626, 0.7699, 0.0413], ["Pd", "1a", 0, 0, 0], ["C", "2i", 0.189, 0.8853, 0.8054], ["C", "2i", 0.2822, 0.8046, 0.5501], ["C", "2i", 0.4353, 0.2187, 0.094], ["C", "2i", 0.4718, 0.7541, 0.6242], ["O", "2i", 0.1084, 0.8855, 0.6619], ["I", "2i", 0.0357, 0.349, 0.7678]], "relaxed_in": "r²SCAN+rVV10", "starting_structure": "a measured one from the Crystallography Open Database"}, "values": {"filled_shells": {"N 2p": {"electrons_per_atom": 3.0, "centre_eV": -6.58, "lower_mark_eV": -11.4, "upper_mark_eV": -2.6}, "H 1s": {"electrons_per_atom": 0.7, "centre_eV": -6.59, "lower_mark_eV": -10.2, "upper_mark_eV": -4.0}, "Pd 4d": {"electrons_per_atom": 9.0, "centre_eV": -2.08, "lower_mark_eV": -4.7, "upper_mark_eV": -0.6}, "C 2p": {"electrons_per_atom": 2.7, "centre_eV": -5.71, "lower_mark_eV": -10.1, "upper_mark_eV": -1.5}, "O 2p": {"electrons_per_atom": 4.1, "centre_eV": -6.25, "lower_mark_eV": -10.8, "upper_mark_eV": -3.4}, "I 5p": {"electrons_per_atom": 5.4, "centre_eV": -1.16, "lower_mark_eV": -3.2, "upper_mark_eV": -0.2}}, "shares_within_0.3_eV_of_the_valence_band_top_percent": {"I 5p": 69, "Pd 4d": 25, "C 2p": 3, "the rest": 1}, "shares_within_0.3_eV_of_the_conduction_band_bottom_percent": {"I 5p": 35, "Pd 4d": 30, "C 2p": 13, "H 1s": 1, "O 2p": 1, "the rest": 20}, "shares_of_the_highest_filled_state_percent": {"I 5p": 73, "Pd 4d": 18, "C 2p": 7, "N 2p": 1, "the rest": 1}, "shares_of_the_lowest_empty_state_percent": {"I 5p": 33, "Pd 4d": 31, "C 2p": 11, "O 2p": 1, "H 1s": 1, "the rest": 23}}, "ground_state": {"method": "r²SCAN+rVV10", "program": "our DFT code", "energy_above_hull_meV_per_atom": 296, "magnetic_order": "none"}, "notes_on_the_results": {"notes": ["What a shell has below the lowest energy that is counted, as in the 2s bands of N, O and F, is left out, so its count can be short. That limit may run through a band here, so the marks and centres of N 2p, H 1s, C 2p and O 2p may depend on it.", "The remaining notes are on the crystal's structure and ground state.", "Its volume ends 7% smaller than in the measured structure from which it began. The calculation leaves out thermal and zero-point expansion."]}, "run_times": {"this_property": ["Our DFT code, r²SCAN+rVV10 single point with density of states (25 atoms, 80 k-points, 640-point k-mesh for the density of states): 61 s on 16 vCPUs (AMD EPYC)."]}}